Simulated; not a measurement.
{"formula": "Rb7N12Se", "space_group": "R-3", "property": "orbital make-up of the electronic states", "method": {"name": "r²SCAN, with Löwdin's projections of the states", "program": "our DFT code", "known_error": "In our tests on 61 crystals, our DFT code and VASP agreed within 0.05 eV on a centre and 1 point on a share nine times in ten, but another choice of orbitals often changes a share by 10 to 60% of itself, and typically moves a centre by 0.1 eV, or by 0.3 for an early metal's d and 0.7 for a metal's p."}, "notes": ["Our DFT code projects the states on free atoms' orbitals, made orthogonal by Löwdin's method, and our own script averages over energy, so counts and shares are approximate.", "A shell's centre is the mean energy of the middle 80% of its filled states, over all its element's atoms, and its marks are the means around their 10% and 90% points. Its count includes its share of the bonds, so a formally empty shell has one too.", "What a shell has below the lowest energy that is counted, as in the 2s bands of N, O and F, is left out, so its count can be short.", "Energies are from the Fermi level, and states are counted down to −12 eV, or −17 for Rb 4p. A shell may have gaps between its marks, so its centre is a mean and needn't be a level. Weight in a distant band can pull a mark far out, and the centre too.", "Densities of states are of both spins, and are converged to about 5%, except beside narrow peaks and in dips. Those at the Fermi level are averaged over about 0.1 eV, so beside a steep edge they take in its tail.", "The empty d shell of Rb isn't projected on, though those of Ca, Sr and Ba are. So the other atoms' figures take in part of that weight, and can read up to about a fifth higher than they would beside one of those three.", "The rest of the states lies in shells that aren't named, such as most elements' outer s, or in no orbital, as between the atoms. Most metals' empty p shells aren't projected on, so their neighbours' counts and shares take in part of that weight.", "These states are calculated without spin–orbit coupling, which would split Rb 4p and Se 4p.", "The remaining notes are on the crystal's structure and ground state.", "r²SCAN makes azides too stable beside N₂. So an azide can seem stable though the real one would release energy by giving off N₂.", "r²SCAN can give a metal moments that are too large, or that the real one lacks, and can choose the wrong order."], "structure": {"cell": {"a": 14.508, "c": 7.171}, "sites": [["Rb", "3a", 0, 0, 0], ["Rb", "18f", 0.0519, 0.2385, 0.6643], ["N", "18f", 0.0435, 0.2532, 0.2365], ["N", "18f", 0.0467, 0.2392, 0.0779], ["Se", "3b", 0, 0, 0.5]], "relaxed_in": "r²SCAN", "starting_structure": "a calculated one from the Alexandria database"}, "values": {"filled_shells": {"Rb 4p": {"electrons_per_atom": 6.0, "centre_eV": -13.19, "lower_mark_eV": -13.5, "upper_mark_eV": -12.6}, "N 2p": {"electrons_per_atom": 3.3, "centre_eV": -7.68, "lower_mark_eV": -9.8, "upper_mark_eV": -3.0}, "Se 4p": {"electrons_per_atom": 5.4, "centre_eV": -2.12, "lower_mark_eV": -2.3, "upper_mark_eV": -2.0}}, "states_at_the_fermi_level_per_eV_per_atom": 0.38, "mean_states_per_eV_per_atom_in_ranges_from_the_fermi_level": {"−1.5 to 0 eV": 0.17, "−0.3 to 0 eV": 0.4, "0 to 0.3 eV": 0.37, "0 to 1.5 eV": 0.52}, "shares_at_the_fermi_level_percent": {"N 2p": 90, "Se 4p": 1, "the rest": 9}, "states_at_the_fermi_level_per_eV_per_atom_of_its_element": {"N 2p": 0.57, "Se 4p": 0.072}}, "ground_state": {"method": "r²SCAN", "program": "our DFT code", "energy_above_hull_meV_per_atom": 37, "magnetic_order": "ferromagnetic", "kind_of_order_is_decided_in_this_method": false}, "notes_on_the_results": {"notes": ["Within 1.5 eV of the Fermi level the density of states, per eV and atom and averaged over about 0.1 eV, is highest (1.01) at +0.65 eV. It stays above half of that from +0.33 to +0.97 eV. Unaveraged, it is under 0.002, as in a gap or a very light band, from about −1.92 to −0.72 eV."]}, "run_times": {"this_property": ["Our DFT code, r²SCAN single point with density of states (20 atoms, 6×6×6 k-mesh, 11×11×11 k-mesh for the density of states, spin-polarised): 3.6 min on 16 vCPUs (Intel Xeon)."]}}